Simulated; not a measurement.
{"formula": "Pd6Al2Ge", "space_group": "P4_2/mnm", "property": "orbital make-up of the electronic states", "method": {"name": "r²SCAN, with Löwdin's projections of the states", "program": "our DFT code", "known_error": "In our tests on 61 crystals, our DFT code and VASP agreed within 0.05 eV on a centre and 1 point on a share nine times in ten, but another choice of orbitals often changes a share by 10 to 60% of itself, and typically moves a centre by 0.1 eV, or by 0.3 for an early metal's d and 0.7 for a metal's p."}, "notes": ["Our DFT code projects the states on free atoms' orbitals, made orthogonal by Löwdin's method, and our own script averages over energy, so counts and shares are approximate.", "A shell's centre is the mean energy of the middle 80% of its filled states, over all its element's atoms, and its marks are the means around their 10% and 90% points. Its count includes its share of the bonds, so a formally empty shell has one too.", "Energies are from the Fermi level, and states are counted down to −12 eV, or −17 for Al 3p, Ge 4s and Ge 4p. A shell may have gaps between its marks, so its centre is a mean and needn't be a level. Weight in a distant band can pull a mark far out, and the centre too.", "Densities of states are of both spins, and are converged to about 5%, except beside narrow peaks and in dips. Those at the Fermi level are averaged over about 0.1 eV, so beside a steep edge they take in its tail.", "The rest of the states lies in shells that aren't named, such as most elements' outer s, or in no orbital, as between the atoms. Most metals' empty p shells aren't projected on, so their neighbours' counts and shares take in part of that weight."], "values": {"filled_shells": {"Pd 4d": {"electrons_per_atom": 9.3, "centre_eV": -3.33, "lower_mark_eV": -5.4, "upper_mark_eV": -1.5}, "Al 3p": {"electrons_per_atom": 2.1, "centre_eV": -3.89, "lower_mark_eV": -7.4, "upper_mark_eV": -0.7}, "Ge 4s": {"electrons_per_atom": 1.3, "centre_eV": -9.87, "lower_mark_eV": -11.4, "upper_mark_eV": -2.5}, "Ge 4p": {"electrons_per_atom": 2.6, "centre_eV": -5.08, "lower_mark_eV": -7.7, "upper_mark_eV": -1.0}}, "states_at_the_fermi_level_per_eV_per_atom": 0.41, "mean_states_per_eV_per_atom_in_ranges_from_the_fermi_level": {"−1.5 to 0 eV": 0.5, "−0.3 to 0 eV": 0.43, "0 to 0.3 eV": 0.34, "0 to 1.5 eV": 0.3}, "shares_at_the_fermi_level_percent": {"Pd 4d": 49, "Al 3p": 21, "Ge 4p": 11, "Ge 4s": 3, "the rest": 16}, "states_at_the_fermi_level_per_eV_per_atom_of_its_element": {"Pd 4d": 0.3, "Al 3p": 0.38, "Ge 4s": 0.13, "Ge 4p": 0.41}}, "structure": {"cell": {"a": 7.975, "c": 4.113}, "sites": [["Pd", "4f", 0.3744, 0.3744, 0], ["Pd", "8i", 0.0276, 0.32, 0], ["Al", "4g", 0.2947, 0.7053, 0], ["Ge", "2a", 0, 0, 0]], "relaxed_in": "r²SCAN", "starting_structure": "a calculated one from the Alexandria database"}, "ground_state": {"method": "r²SCAN", "program": "our DFT code", "energy_above_hull_meV_per_atom": 87, "magnetic_order": "none"}, "notes_on_the_results": {"notes": ["Within 1.5 eV of the Fermi level the density of states, per eV and atom and averaged over about 0.1 eV, is highest (1.08) at the lower end of that range. Within 1.5 eV of the Fermi level it is lowest (0.19) at +0.95 eV."]}, "run_times": {"this_property": ["Our DFT code, r²SCAN single point with density of states (18 atoms, 225 k-points, 1,296-point k-mesh for the density of states): 23 s on 16 vCPUs (AMD EPYC)."]}}